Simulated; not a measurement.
{"formula": "CsHgF3", "space_group": "Pm-3m", "property": "infrared spectrum", "method": {"name": "r²SCAN, from the harmonic vibrations at Γ and the Born charges", "program": "dft", "known_error": "In our tests of r²SCAN on 200 measured infrared and Raman lines of 41 crystals, half of the frequencies were within 1.6% and nine in ten within 7%, soft ones worst, but no intensity was compared with a measurement."}, "notes": ["By symmetry, the optical modes are 3T1u, seen in infrared spectra alone; and T2u, seen in neither.", "Only a few kinds of bond are examined in naming a mode's motion, so it may also stretch others.", "The lines are at their harmonic, transverse frequencies. Stability away from Γ wasn't calculated. Intensities are areas, averaged over directions and for a mole of the formula as it's written. A relative one has the largest as 100, and is null where symmetry forbids the line. Only the main shares of the kinetic energy are given.", "The values leave out spin–orbit coupling.", "The remaining notes are on the crystal's structure and ground state.", "The gap of a halide in r²SCAN is typically 25 to 35% too narrow, by our tests.", "With spin–orbit coupling a gap in r²SCAN is usually too narrow, so it needn't be nearer the real one than the gap without."], "structure": {"cell": {"a": 4.586}, "sites": [["Cs", "1a", 0, 0, 0], ["Hg", "1b", 0.5, 0.5, 0.5], ["F", "3c", 0, 0.5, 0.5]], "relaxed_in": "r²SCAN", "starting_structure": "a measured one from the Crystallography Open Database"}, "values": {"infrared_active_lines": 3, "strongest_line_cm-1": 353, "its_intensity_km_per_mol": 633, "total_intensity_km_per_mol": 1109, "highest_polar_longitudinal_frequency_cm-1": 412, "lines": [{"frequency_cm-1": 64, "symmetry": "T1u", "relative_intensity": 2, "raman_active": false, "kinetic_energy": "Cs 64%, Hg 33%"}, {"frequency_cm-1": 89, "symmetry": "T2u", "relative_intensity": null, "raman_active": false, "kinetic_energy": "F 100%", "motion": "stretches Cs–F"}, {"frequency_cm-1": 105, "symmetry": "T1u", "relative_intensity": 73, "raman_active": false, "kinetic_energy": "F 88%", "motion": "stretches Cs–F"}, {"frequency_cm-1": 353, "symmetry": "T1u", "relative_intensity": 100, "raman_active": false, "kinetic_energy": "F 94%"}]}, "ground_state": {"method": "r²SCAN", "program": "dft", "energy_above_hull_meV_per_atom": 0, "magnetic_order": "none"}, "notes_on_the_results": {"notes": ["The Born charges, as means over directions and each element's atoms, are 1.33 for Cs, 2.70 for Hg and −1.34 for F. A line's dipole needn't follow from the mean Born charges, since their principal values run from −2.10 to −0.97 for F. A flat surface's strongest phonon polariton, at which the permittivity is −1, lies at 396 cm⁻¹."]}, "run_times": {"this_property": ["r²SCAN DFPT Γ-point phonons, permittivity and Born charges with their ground state (5 atoms, 5×5×5 k-mesh, further k-points of its own for the field's response): 33 s on 4 vCPUs (Intel Xeon)."]}}